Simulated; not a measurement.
{"formula": "SiP2", "space_group": "Pa-3", "property": "relaxed structure and ground state", "method": {"name": "HSEsol", "program": "dft", "in_general": "The crystal is relaxed with density functional theory in a plane-wave PAW code, using HSEsol, a hybrid of PBEsol with a quarter of exact exchange at short range, with spin. DFT starts from a learned potential's guess (PET-MAD or PET-OMat) where that lies near the starting structure, and from the starting structure too where the guess goes far. A few collinear magnetic orders are tried wherever a moment survives, and the relaxation keeps the starting symmetry unless such an order lowers it. All this is at 0 K, for perfectly ordered crystals, without zero-point energy, spin–orbit coupling, a Hubbard U or long-range dispersion forces. Here r²SCAN relaxes each crystal first and searches its magnetic orders. HSEsol then relaxes it again on a coarser k-mesh, and its energy is corrected to the usual mesh by the change that r²SCAN shows between the two. In HSE06, where we tested it, that leaves an error of about 2 meV per atom in an insulator, and up to 20 in a metal. Where both functionals give a crystal no moments and a gap of over 0.15 eV, and r²SCAN shows that the coarser mesh displaces its structure, that is corrected in the same way.", "caveats": ["HSEsol keeps HSE06's screening length, which HSE06's authors chose partly by its agreement with 13 solids' measured band gaps."]}, "notes": ["HSEsol began from r²SCAN's result, and ran on a coarser k-mesh. Its energy is corrected to the usual mesh by the change that r²SCAN shows between the two, which in a metal leaves it uncertain by 5 to 20 meV per atom."], "structure": {"cell": {"a": 5.663}, "sites": [["Si", "4a", 0, 0, 0], ["P", "8c", 0.3907, 0.3907, 0.3907]], "relaxed_in": "HSEsol", "starting_structure": "a measured one from the Crystallography Open Database", "before_relaxation": {"space_group": "Pa-3", "cell": {"a": 5.691}, "sites": [["Si", "4a", 0, 0, 0], ["P", "8c", 0.3906, 0.3906, 0.3906]]}}, "values": {"volume_Å3_per_atom": 15.14, "density_g_per_cm3": 3.29, "formation_energy_eV_per_atom": -0.2, "band_gap_eV": 0.0, "magnetic_order": "none"}, "measured": ["Measured at an unlisted temperature: a = 5.691 Å (Zeitschrift für Kristallographie 167, 1, 1984; COD 8104412). The relaxed volume is 1.5% smaller. In the measured cell, the relaxed fractional coordinates put every atom within 0.01 Å of its measured place."], "notes_on_the_results": {"notes": ["Relaxed SiP₂: space group Pa-3, 12 atoms in the primitive cell, 15.14 Å³ per atom, 3.29 g/cm³", "Neighbours: Si has 6 P at 2.38 Å [SiP₆ octahedron, angles 86 to 94°]. P has 1 P at 2.14 Å and 3 Si at 2.38 Å.", "Formation energy: −0.200 eV per atom, from Si (space group Fd-3m) and black P (space group Cmce; measured enthalpies start from red P or else from white P, which lies higher).", "Magnetism: no moments.", "r²SCAN had relaxed the crystal to 15.64 Å³ per atom.", "Band gap (HSEsol): none, as the valence and conduction bands overlap, by at least 0.40 eV."]}, "run_times": {"this_calculation": ["r²SCAN single point, 6 runs (12 atoms): from 3 s (54 k-points) to 6 s (250 k-points, spin-polarised, light settings) on 4 vCPUs (AMD EPYC), summing to 28 s.", "r²SCAN relaxation (12 atoms, 250 k-points, 5 steps): 5 s on 16 vCPUs (AMD EPYC).", "HSEsol relaxation (12 atoms, 54 k-points, 4 steps): 63 s on 16 vCPUs (Intel Xeon).", "Together these used 20 vCPU-minutes."]}}